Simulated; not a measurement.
{"what": "Modifying a surface, as before an etch: N replaced by 3 F, on GaN(10-10), with one F on each top Ga and one H on each top N", "coverage": "6 exchanges in the cell, which is 6.1 per nm², or 1 for each (1×1) cell of the unreconstructed face", "series": "The coverage changes, through 1, 2, 3, 4 and 6 in the cell.", "method": "Plane-wave PAW DFT in our DFT code, with a smooth cutoff centred on 570 eV, a Γ-centred 2×2 mesh, a dipole correction, and Gaussian smearing of 0.02 eV, extrapolated to zero. Slabs and gases were relaxed in r²SCAN+rVV10. RPBE, rev-vdW-DF2 and HSE06 are single points on the r²SCAN+rVV10 structures and lattice, and of those only rev-vdW-DF2 has dispersion. The cell keeps the untreated lattice, so a modified layer can be strained. Energies have no zero-point, thermal or spin–orbit terms, and none is a barrier. Each slab's energy had a search for lower electronic states, spin-polarised ones included (a lighter one in HSE06). Each gas is the lowest of a few shapes, in each functional's own lowest spin, which needn't be the measured ground state.", "starting_surface": "Ga₄₈F₁₂H₁₂N₄₈, over 98.6 Å². The slab was cut from the bulk crystal, with 4 bilayers and the same ending on its back. That and the lowest 2 bilayers are held. The best arrangements from annealing with the learned potential PET-MAD-S were at most 0.01 eV lower in DFT.", "search": "Basin hopping with short anneals, on the learned potentials PET-MAD-XS and PET-MAD-S (1.6), which have no spin, tried 25,435 structures, with the added atoms on the surface, in its bonds and beneath it. From the lowest, 200 more were tried on another learned potential. The lowest structures on like materials were also tried here, first on a learned potential. The surface's own atoms could move, but none was added or lost beyond the exchange, which fixes only the net composition. A structure didn't count if a molecule had come off, if two like added atoms had bonded, if one lay among the held atoms, or if it stood over 6 Å above the starting top. DFT calculated 21 of them and relaxed 18, with PET-MAD-S choosing the optimiser's steps. The lowest in this cell needn't be the real surface's form, nor one that it can reach.", "known_errors": "This surface's values haven't been checked against measurements. On elemental metals, r²SCAN+rVV10 overbound 14 measured adatoms by a mean 12% of their bonds (0.41 eV), and RPBE erred by 5%. Against nine measured enthalpies of reactions among main-group gases, the bare electronic energies were off by a mean 2% (0.16 eV) in r²SCAN+rVV10, 8% in RPBE, 5% in rev-vdW-DF2 and 2% in HSE06. Against four of tungsten's fluorides, which also lack spin–orbit coupling, r²SCAN+rVV10 overbound by a mean 7% (0.9 eV). Removal energies haven't been checked against measurements, and aren't etch rates. They can jump by several eV between coverages, with how well the hole heals. Of about 1,600 whose remaining atoms another calculation also reached, a fifth were over 10% lower with the rest in its lowest known form. RPBE's removal energies can be far below the others'. In one test each on Si, TiN and HfO₂, relaxing the slabs in RPBE at its own volume raised them by 1, 5 and 19% (up to 0.65 eV), which closed under a fifth of that difference. A second search, twice as hard and from another seed, ended over 0.05 eV a cell above or below the first in 3 of 78 plain overlayers, and in 33 of 76 rebuilt layers. Those 33 differed by a median 3% of the mean reaction energy (0.04 eV), and four by over 10%. On the same structures and one k-point, VASP differed from our DFT code by a mean 0.7% in both 173 reaction energies (0.01 eV) and 100 removal energies (0.03 eV). Lower structures can still have been missed. A rebuilt layer's shift of levels depends on the structure that its search ended in, which all the methods share. In 76 such layers a second search moved it by a mean 22% (0.24 eV) in r²SCAN+rVV10, and by up to 2 eV, with a change of sign. It moved 78 plain overlayers' shifts by a mean 4%, and seven of those by 0.05 to 0.5 eV.", "lowest_structure_in_r²SCAN+rVV10": "Back bonds broken in the cell, besides those of the atoms that were exchanged: 0. Added atoms that lie beneath a neighbour: 10. Atoms other than H, N, O, S and halogens that lie over 1.2 Å from the starting places that they best match: 6 Ga (up to 3.6 Å; 6 lifted by over 1.5 Å, and at most 1.9).", "reaction_energies_eV (negative is downhill)": [{"reaction": "N(surface) + 3 HF(g) → 3 F(surface) + NH₃(g)", "mean_from_the_starting_surface": {"r²SCAN+rVV10": -2.04, "RPBE": -1.04, "rev-vdW-DF2": -1.54, "HSE06": -1.42}, "methods_on_its_sign": "they agree", "mean_from_4_to_6_in_the_cell": {"r²SCAN+rVV10": -2.53, "RPBE": -1.14, "rev-vdW-DF2": -1.97, "HSE06": -1.72}}, {"reaction": "N(surface) + 3/2 F₂(g) → 3 F(surface) + 1/2 N₂(g)", "mean_from_the_starting_surface": {"r²SCAN+rVV10": -9.48, "RPBE": -8.33, "rev-vdW-DF2": -8.83, "HSE06": -9.03}, "methods_on_its_sign": "they agree"}], "taking_off_an_atom": {"about": "The energy to take one atom of the surface into the gas, alone or with ligands from within 5 Å. PET-MAD-S ranked up to 12 unlike atoms that have enough within that reach, mostly with only their own and the nearest others, and DFT relaxed what the easiest of those left behind. That had no further search, so each value is an upper bound on its reaction's energy in this cell. A lone atom was taken from a modified site. Bonds and moves are net changes, since a like atom can drop into the hole. Only these products were tried.", "from_this_surface": [{"leaves_as": "GaF₃(g)", "its_unpaired_electrons_in_r²SCAN+rVV10": 0, "energy_eV": {"r²SCAN+rVV10": 3.02, "RPBE": 0.71, "rev-vdW-DF2": 2.3, "HSE06": 1.88}, "methods_on_the_sign": "they agree", "bonds_cut": {"Ga–N": 1, "Ga–F": 5}, "net_bonds_gained_by_the_rest": {"Ga–F": -1}, "its_ligands": "It had 3 of its 3 ligands already.", "atoms_tried": 5, "largest_move_of_the_rest_Å": 1.8}]}, "the_modified_layer": {"about": "All in r²SCAN+rVV10, as means over each group. For the surface's own atoms, two numbers are the values before and after the modification. Bonds are judged by distance. A back bond joins two of the starting surface's atoms, other than H and terminal groups, and counts as broken once it's 25% longer or another atom has gone into it. ICOHP (more negative for a stronger covalent bond, and not a bond energy) and the bond order ICOBI come from our DFT code's own, still provisional projection, and compare only between bonds of the same elements. Bader's charges are left out where their basins are in doubt. Löwdin's depend on the projection, and show only trends. The starting surface already has atoms like the added ones, so which count as added, here and in the structure, goes only by matching their places, and differs from the net change. That also counts any contact that has only slipped across our limit for a bond, with hardly a move.", "added_atoms": [{"atoms": "8 F, bonded to 2 Ga", "height_over_those_Å": 0.88, "Bader_charge_e": -0.76, "Löwdin_charge_e": -0.44, "F–Ga": {"length_Å": 1.954, "range_Å": [1.82, 2.11], "ICOHP_eV": -4.33, "ICOBI": 0.38}}, {"atoms": "6 F, bonded to 2 Ga, with at least one of those over 0.6 Å above it", "height_over_those_Å": 0.25, "Bader_charge_e": -0.78, "Löwdin_charge_e": -0.45, "F–Ga": {"length_Å": 1.953, "range_Å": [1.82, 2.12], "ICOHP_eV": -4.21, "ICOBI": 0.35}}, {"atoms": "4 F, bonded to 3 Ga, with at least one of those over 0.6 Å above it", "height_over_those_Å": -0.36, "Bader_charge_e": -0.79, "Löwdin_charge_e": -0.47, "F–Ga": {"length_Å": 2.151, "range_Å": [1.95, 2.39], "ICOHP_eV": -2.58, "ICOBI": 0.23}}], "net_change_in_the_count_of_F_atoms, by_their_bonds_to_atoms_other_than_H": {"F with 1": -2, "F with 2": 16, "F with 3": 4}, "lowest_and_highest_added_atom_over_the_starting_top_Å": [-2.99, 1.11], "mean_distance_to_the_nearest_like_added_atom_Å": {"F": 2.44}, "the_surface's_atoms": [{"atoms": "4 Ga, bonded to 1 F of the added atoms", "rise_Å": -0.12, "Bader_charge_e": [1.67, 1.76], "change_of_Löwdin_charge_e": 0.13, "back_bonds_an_atom": {"before": 4.0, "kept": 3.0, "lost_in_the_exchange": 1.0}, "kept_back_bonds": {"to": "N", "length_Å": [1.946, 1.915], "ICOHP_eV": [-5.7, -6.0], "ICOBI": [0.666, 0.695]}}, {"atoms": "1 lifted Ga, bonded to 1 F of the added atoms", "rise_Å": 1.93, "Bader_charge_e": [1.8, 2.04], "change_of_Löwdin_charge_e": 0.32, "back_bonds_an_atom": {"before": 3.0, "kept": 1.0, "lost_in_the_exchange": 2.0}, "kept_back_bonds": {"to": "N", "length_Å": [1.939, 1.897], "ICOHP_eV": [-5.68, -5.75], "ICOBI": [0.65, 0.693]}}, {"atoms": "8 Ga, bonded to 2 F of the added atoms", "rise_Å": 0.12, "Bader_charge_e": [1.69, 1.84], "change_of_Löwdin_charge_e": 0.13, "back_bonds_an_atom": {"before": 4.0, "kept": 3.0, "lost_in_the_exchange": 1.0}, "kept_back_bonds": {"to": "N", "length_Å": [1.944, 1.936], "ICOHP_eV": [-5.63, -5.76], "ICOBI": [0.661, 0.66]}}, {"atoms": "1 lifted Ga, bonded to 3 F of the added atoms", "rise_Å": 1.61, "Bader_charge_e": [1.8, 2.07], "change_of_Löwdin_charge_e": 0.27, "back_bonds_an_atom": {"before": 3.0, "kept": 1.0, "lost_in_the_exchange": 2.0}, "kept_back_bonds": {"to": "N", "length_Å": [1.939, 1.906], "ICOHP_eV": [-5.68, -5.55], "ICOBI": [0.649, 0.634]}}, {"atoms": "4 lifted Ga, bonded to 4 F of the added atoms", "rise_Å": 1.7, "Bader_charge_e": [1.8, 2.08], "change_of_Löwdin_charge_e": 0.27, "back_bonds_an_atom": {"before": 3.0, "kept": 1.0, "lost_in_the_exchange": 2.0}, "kept_back_bonds": {"to": "N", "length_Å": [1.939, 1.937], "ICOHP_eV": [-5.68, -5.33], "ICOBI": [0.65, 0.608]}}], "broken_back_bonds_in_the_cell": 0}, "levels_eV": {"about": "The edges are the highest filled and lowest empty levels on the mesh, from the vacuum over the top face. The whole slab's are often states of its untreated back, so the upper half's take only levels with a third or more of their weight above about the starting slab's middle, and can jump by 1 eV or more as a level crosses that share. They are a thin slab's, which may be surface states, and aren't the bulk's ionisation energy or electron affinity.", "edges": {"r²SCAN+rVV10": {"before": {"whole_slab": [-8.07, -5.13], "upper_half": [-8.07, -5.13]}, "after": {"whole_slab": [-8.45, -5.54], "upper_half": [-8.77, -5.54]}}, "HSE06": {"before": {"whole_slab": [-8.68, -4.83], "upper_half": [-8.68, -4.83]}, "after": {"whole_slab": [-9.08, -5.25], "upper_half": [-9.43, -5.25]}}}, "rise_of_the_vacuum_level_over_the_held_atoms'_potential": {"r²SCAN+rVV10": 0.34, "RPBE": 0.31, "rev-vdW-DF2": 0.36, "HSE06": 0.35}}, "other_structures": {"others_that_r²SCAN+rVV10_relaxed_to_within_0.01_to_0.2_eV_a_cell": 7, "some_with_other_sites_or_bonds (which needn't be the next lowest)": [{"r²SCAN+rVV10_energy_above_this_one_eV_a_cell": 0.18, "added_atoms": "12 F bonded to 2 Ga; 3 F bonded to 1 Ga; 3 F bonded to 2 Ga, with at least one of those over 0.6 Å above it. Broken bonds of the surface's own: 4. New ones: 1."}, {"r²SCAN+rVV10_energy_above_this_one_eV_a_cell": 1.65, "added_atoms": "13 F bonded to 2 Ga; 4 F bonded to 1 Ga and 1 H; 1 F bonded to 1 Ga. Broken bonds of the surface's own: 0."}]}, "structure": {"about": "Relaxed in r²SCAN+rVV10, in Cartesian Å, and without its 60 deepest atoms.", "cell": [[10.845, 0.0, 0.0], [-4.937, 9.095, 0.0], [0.0, 0.0, 32.0]], "added": ["F 3.51 6.96 15.44", "F 6.22 8.43 15.44", "F 0.68 5.40 15.34", "F 3.16 0.86 15.34", "F 5.82 2.77 15.32", "F 4.25 5.81 13.41", "F 6.77 7.18 13.41", "F -1.17 8.90 13.13", "F 1.22 4.31 13.12", "F 6.47 1.58 13.07", "F 9.12 3.01 13.07", "F 2.29 9.08 11.46", "F -0.81 1.51 11.46", "F 4.19 4.29 11.42", "F -2.77 6.41 11.42", "F -0.22 7.65 11.39", "F 1.77 2.84 11.39", "F 5.56 6.41 11.34"], "others": ["F 5.97 5.66 15.39", "F 8.47 4.21 15.32", "F -2.08 7.24 15.07", "F 3.12 4.17 15.06", "F 0.06 2.66 15.01", "F 0.86 8.98 15.00", "Ga 6.77 4.17 14.67", "Ga 2.38 5.65 14.48", "Ga -2.92 8.67 14.48", "Ga 5.13 7.20 14.45", "Ga 4.83 1.18 14.35", "Ga -0.50 4.17 14.35", "H -1.48 6.29 13.50", "H 3.59 3.15 13.50", "H 1.39 7.66 13.47", "H 0.87 1.50 13.47", "H 8.94 0.17 13.36", "N -1.08 5.46 13.06", "N 4.07 2.36 13.06", "N 1.35 0.69 13.05", "N 1.80 6.82 13.05", "N 4.47 8.42 13.04", "N 6.69 4.32 12.78", "H 6.22 5.20 12.57", "Ga 0.45 5.91 12.06", "Ga 2.85 1.32 12.05", "Ga -2.38 4.49 12.04", "Ga 5.59 2.92 12.04", "Ga 5.96 8.91 11.98", "Ga 3.25 7.43 11.98", "N -2.15 3.97 10.13", "N 5.90 2.45 10.13", "N 0.65 5.45 10.13", "N 3.13 0.91 10.13", "N -4.61 8.56 10.07", "N 3.39 7.01 10.07", "Ga 4.39 5.37 9.95", "Ga 7.06 6.82 9.95", "Ga -1.24 2.31 9.88", "Ga 6.79 0.78 9.88", "Ga -0.93 8.33 9.86", "Ga 1.57 3.81 9.86", "Ga 4.19 2.28 9.16", "Ga -1.08 5.30 9.16", "Ga 6.99 3.76 9.15", "Ga 1.70 6.80 9.14", "Ga 1.42 0.76 9.14", "Ga 4.51 8.33 9.14", "N 8.52 0.95 9.06", "N 0.47 2.46 9.03", "N 0.80 8.53 9.03", "N 3.28 3.99 9.03", "N -2.01 7.00 9.03", "N 6.08 5.45 9.02"]}, "run_times": ["r²SCAN+rVV10 relaxation of the starting surface in our DFT code, with other functionals' single points (120 atoms): 1,355 s on 16 vCPUs (Intel Xeon).", "r²SCAN+rVV10 relaxations of a gas in our DFT code, with other functionals' single points, 5 runs (2 to 4 atoms): 56 to 1,851 s each on 8 vCPUs (AMD EPYC, Intel Xeon).", "relaxations with the treatment undone, on the learned potential PET-MAD-S (1.6): 104 s on 16 vCPUs (AMD EPYC 9755).", "HSE06 single points in our DFT code, from r²SCAN+rVV10's states, 2 runs (120 to 132 atoms): 38 to 84 s each on one H100.", "basin hopping on the learned potentials PET-MAD-XS and PET-MAD-S (1.6), 2 runs (132 atoms): 3,465 to 6,698 s each on 16 vCPUs (AMD EPYC).", "random changes to structures, with no calculation: 11 s on 4 vCPUs (AMD EPYC).", "relaxations with a learned potential, and not DFT, 2 runs (132 atoms): 3 to 39 s each on one shared H100.", "r²SCAN+rVV10 relaxations of a coverage's candidates in our DFT code, with other functionals' single points, 2 runs (132 atoms): 1,044 to 2,344 s each on 16 vCPUs (AMD EPYC, AMD EPYC 9755).", "r²SCAN+rVV10 relaxations of the surfaces that products leave behind, in our DFT code, with other functionals' single points (128 atoms): 967 s on 16 vCPUs (Intel Xeon 6975P-C)."]}